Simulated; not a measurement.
{"formula": "YZrRh2", "space_group": "P4/mmm", "property": "electric field gradients and quadrupole couplings", "method": {"name": "r²SCAN", "program": "dft", "known_error": "In our tests on 74 crystals, 83 quadrupole couplings of various elements lay typically 10% from the measured ones, and within 25% four times in five, though small ones can be far off."}, "notes": ["The gradients are for atoms at rest. Vzz is the tensor's principal value of largest size. A coupling is the size of eQVzz/h, for the isotope's tabulated quadrupole moment Q (Stone, IAEA, INDC(NDS)-0833, 2021)."], "caution": "Some of these results are doubtful; see the notes after them.", "values": {"sites": {"Y": {"Vzz_1e21_V_per_m2": -4.78, "asymmetry": 0.0}, "Zr": {"Vzz_1e21_V_per_m2": 0.54, "asymmetry": 0.0, "Vzz_axis": "along c", "isotope": "91Zr", "quadrupole_coupling_size_MHz": 2.3, "highest_NQR_line_MHz": 0.69}, "Rh": {"Vzz_1e21_V_per_m2": -0.57, "asymmetry": 0.0}}}, "structure": {"cell": {"a": 3.298, "c": 6.954}, "sites": [["Y", "1a", 0, 0, 0], ["Zr", "1b", 0, 0, 0.5], ["Rh", "2h", 0.5, 0.5, 0.2772]], "relaxed_in": "r²SCAN", "starting_structure": "a guess, made by putting other elements into a known structure and scaling its cell"}, "ground_state": {"method": "r²SCAN", "program": "dft", "energy_above_hull_meV_per_atom": 16, "magnetic_order": "none"}, "notes_on_the_results": {"notes": ["At Y and Rh, a coarser mesh of k-points may change the gradient by up to a quarter, or by 0.04 × 10²¹ V/m² where it is small."]}, "run_times": {"this_property": ["r²SCAN single point with electric field gradients (4 atoms, 12,672 k-points): 15 s on 16 vCPUs (AMD EPYC).", "r²SCAN single point with electric field gradients (4 atoms, 5,184 k-points): 27 s on 4 vCPUs (AMD EPYC).", "Together these used 5.8 vCPU-minutes."]}}